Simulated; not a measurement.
{"formula": "MnNb2S6", "space_group": "C2/m", "property": "magnetocrystalline anisotropy and orbital moments", "method": {"name": "r²SCAN with spin–orbit coupling, in the projected form, by second variation", "program": "dft", "known_error": "Our tests hardly cover such a crystal, and so don't give its error. r²SCAN has no unique form for spins that can tilt. On 60 random magnets with small cells, in the DFT code but with older PAW data and coarser k-meshes, the spin–orbit part in its multicollinear form, which we trust less, differed from the projected form's by a median of 21%, and had the other sign for 6. In the projected form, second variation came within 10% of self-consistent runs for 56 of the 58 of those that had both."}, "notes": ["These values belong to the calculated collinear order, which may well not be the real one, and another order would have others.", "The anisotropy is for 0 K, and includes the dipolar energy. We haven't tested the orbital moments against measurements.", "An element's sites are numbered as they come in the structure.", "The remaining notes are on the crystal's structure and ground state.", "r²SCAN+rVV10 can choose the wrong magnetic order, or give one to a crystal that really has none."], "caution": "Some of these results are doubtful; see the notes after them.", "values": {"anisotropy_constant_MJ_per_m3": 0.032, "anisotropy_energy_meV_per_magnetic_atom": 0.035, "easy_axis": "[−0.01 1 −0.01]", "hard_axis": "[1 0.12 −0.29]", "direction_is_clear_of_the_known_error": false, "orbital_moments_μB": {"spins along [−0.01 1 −0.01]": {"Mn": 0.003}, "spins along [0.52 0.09 1]": {"Mn": 0.019}}}, "structure": {"cell": {"a": 12.068, "b": 3.291, "c": 9.931, "beta": 117.37}, "sites": [["Mn", "2a", 0, 0, 0], ["Nb", "4i", 0.3208, 0, 0.7106], ["S", "4i", 0.0063, 0, 0.2331], ["S", "4i", 0.2121, 0, 0.1227], ["S", "4i", 0.3367, 0, 0.458]], "relaxed_in": "r²SCAN+rVV10", "starting_structure": "a calculated one from the Alexandria database"}, "ground_state": {"method": "r²SCAN+rVV10", "program": "dft", "energy_above_hull_meV_per_atom": 77, "magnetic_order": "antiferromagnetic"}, "notes_on_the_results": {"notes": ["In the calculated order, spins are opposed in all of the Mn–Mn pairs at 3.29 Å. The real crystal's pattern can be another.", "These values may be far off, even in sign, since it is an insulator whose Mn has 4 of one spin's d orbitals, and none of the other's, over 80% full.", "Spin–orbit coupling is added to the collinear state by second variation. In r²SCAN the spin moments within atomic spheres are Mn ±3.07, S1 ±0.04, S2 ±0.03 μB. Without spin–orbit coupling, and on a rough k-mesh, the gap is about 0.2 eV.", "The easiest direction comes out as [−0.01 1 −0.01]. Spins along [0.52 0.09 1] cost 0.0347 meV per magnetic atom more, and along [1 0.12 −0.29], the hardest, 0.1339. The barrier between the first two is K = 0.0318 MJ/m³, to within about 0.0001 from the k-points and their smearing. K is less than semilocal functionals usually miss by in an insulator, so which direction is easier isn't settled. The order has less symmetry than the crystal, and this is for the domain whose spins are reversed by the shortest step along [110] and kept by that along [1 −1 0].", "In meV per magnetic atom, the energy along [0.52 0.09 1] less that along [−0.01 1 −0.01] is made of +0.076 from spin–orbit coupling in second variation and −0.042 from the dipolar fields between the atoms (without a sample's shape). Half the change in each element's spin–orbit energy is Mn +0.106, Nb −0.023, S −0.006. That splits what two elements cause together equally between them, and would add up to the first part if second order were exact.", "Orbital moments are means over a site's atoms, projected on orthogonalised (Löwdin) atomic orbitals, in second variation, and positive where parallel to the atom's spin.", "The dipolar part is summed over the spin density of the run without spin–orbit coupling. It leaves out each atom's field on itself, taking an atom to be all the points that lie nearest to it. With touching spheres as the atoms, it would be −0.028 meV per magnetic atom, in place of −0.042.", "In its projected form, r²SCAN sees the spin density only along the direction that is being tested, so a tilt of the spins away from that direction has no exchange field.", "The finest k-mesh has 384 points, with a smearing of 0.05 eV. The directions are compared by their free energies at that smearing. The PAW data and the cutoff, of 528 eV, are the defaults of the DFT code.", "The remaining notes are on the crystal's structure and ground state.", "Calculated moments can open a gap as narrow as this crystal's in one that is really a metal, as r²SCAN's do in TaSe₂, though a real gap may also be wider."]}, "run_times": {"this_property": ["r²SCAN single point (18 atoms, 48 k-points, spin-polarised): 30 s on 4 vCPUs (Intel Xeon).", "NumPy and SciPy, dipolar sum over the spin density: 10 s on 4 vCPUs (Intel Xeon).", "r²SCAN single point with force-theorem magnetic anisotropy, continued from the converged state, 2 runs (18 atoms, 48 k-points, spin-polarised): 89 s and 5.3 min (384-point k-mesh for the non-self-consistent bands) on 4 vCPUs (Intel Xeon).", "Together these used 30 vCPU-minutes."]}}